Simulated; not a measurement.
{"formula": "YNbB4", "space_group": "Immm", "property": "plasma frequency and Fermi velocity", "method": {"name": "r²SCAN", "program": "The DFT code and BoltzTraP2 26.3.1", "known_error": "In our tests on 28 metals, its plasma frequencies missed the measured ones by 13% in the median and were mostly too high, most of all in the magnets Fe and FeSn, at 1.7 and 2.6 times the measured."}, "notes": ["BoltzTraP2 interpolated the bands from 4533 irreducible k-points. The sums over the Fermi surface are at 300 K, without spin–orbit coupling. The plasma frequency is Drude's, unscreened. All electrons are taken to have one mean free path λ, which isn't calculated. Correlations that make electrons heavier are left out."], "structure": {"cell": {"a": 3.174, "b": 5.494, "c": 7.183}, "sites": [["Y", "2a", 0, 0, 0], ["Nb", "2c", 0.5, 0.5, 0], ["B", "8l", 0, 0.3357, 0.2481]], "relaxed_in": "r²SCAN", "starting_structure": "a calculated one from the Alexandria database"}, "values": {"plasma_frequency_eV": 4.08, "rms_fermi_velocity_1e5_m_per_s": 7.08, "resistivity_times_mean_free_path_1e-16_ohm_m2": 21.9, "lowest_plasma_frequency_eV": 4.04, "highest_plasma_frequency_eV": 4.12, "resistivity_times_mean_free_path_along_best_axis_1e-16_ohm_m2": 20.9, "resistivity_times_mean_free_path_along_worst_axis_1e-16_ohm_m2": 22.8}, "ground_state": {"method": "r²SCAN", "program": "dft", "energy_above_hull_meV_per_atom": 67, "magnetic_order": "none"}, "notes_on_the_results": {"notes": ["The plasma frequency is 4.12 eV along b, 4.07 along a and 4.04 along c, with a root mean square of 4.08. On their own k-mesh, these sums have 0.13 states per eV and atom at the Fermi level.", "The resistivity times λ is 20.9 × 10⁻¹⁶ Ω m² along a, 22.1 along b and 22.8 along c, with a harmonic mean of 21.9.", "The remaining notes are on the crystal's structure and ground state.", "The crystal lies 67 meV per atom above another structure of this formula, one from OQMD in space group P6/mmm."]}, "run_times": {"this_property": ["r²SCAN single point with band energies, 4 runs (6 atoms, 720 k-points): from 14 s (bands at 200 k-points) to 23 s (bands at 320 k-points) on 4 vCPUs (Intel Xeon), summing to 72 s.", "r²SCAN single point with band energies, 4 runs (6 atoms, 720 k-points): from 6 s (bands at 537 k-points) to 12 s (bands at 2,267 k-points) on 16 vCPUs (Intel Xeon), summing to 41 s.", "BoltzTraP2, band interpolation and Boltzmann transport, 3 runs (6 atoms, 2 bands): from 5 s (200 irreducible k-points) to 10 s (1,408 irreducible k-points) on 4 vCPUs (AMD EPYC), summing to 21 s.", "BoltzTraP2, band interpolation and Boltzmann transport (6 atoms, 2 bands, 4,533 irreducible k-points): 1.7 min on 32 vCPUs (Intel Xeon).", "Together these used 72 vCPU-minutes."]}}